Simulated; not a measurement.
{"series": "Core levels of the products of the adsorption of the hydrides of Si, P, S and Cl on bare wurtzite ZnO(10-10)", "what_changes": "the element", "about": "These values are gathered from the members' own records, and the series may have further members that aren't given here. A pair of members is compared in the methods that have both. The methods disagree on it if two put it in opposite orders, each by more than any stated margin, and it's otherwise too close to tell if one is within that margin. Signs are counted likewise. A percentage is null where the mean size is within the margin. Agreement between methods doesn't show that they're right.", "quantities": [{"quantity": "shift of the named atom's line from the free molecule's, in eV", "methods_and_checks": ["Plane-wave PAW DFT in VASP 6.6.1, as the difference of total energies with and without a core hole, corrected on a surface for the hole's periodic images. Each functional takes the same structure, which r²SCAN+rVV10 in our DFT code relaxed, mostly from a learned potential's proposal. Each element's binding energies are tied to one measured line, so the functionals' agreement on their size shows little, and it's their changes between members that test them. The runs have a frozen core, and on our test molecules r²SCAN's 2p shifts of Al, Si, P and S were on average 6 to 7% larger than all-electron PySCF's, by up to 0.6 eV, and some metals' were off by as large a share or more. A small shift whose initial- and final-state parts nearly cancel can be off by a larger one. A member with unlike atoms of an element gives the sort that its note names. Unless the quantity names an element, that atom can be of another element from one member to the next, as the one that binds comes first. Outside metals each face has its own zero, its vacuum level, so a change of binding energy between faces includes that of their potentials, and spectra wouldn't show it as it stands. Members can differ in their site and coverage, and their own records have the known errors."], "members": [{"member": "SiH4", "note": "2p3/2 of Si in SiH3, bonded to 3 H, and to O of the surface; counted from free SiH4's Si bonded to 4 H; its sort is unchecked against measurements", "r²SCAN": -0.4, "HSE06": -0.31, "PBEsol": -0.53}, {"member": "H2S", "note": "2p3/2 of S in SH, bonded to H, and to 2 Zn of the surface; counted from free H2S's S bonded to 2 H; its sort is unchecked against measurements", "r²SCAN": -2.55, "HSE06": -2.57, "PBEsol": -2.49}, {"member": "HCl", "note": "2p3/2 of Cl, bonded to 2 Zn of the surface; counted from free HCl's Cl bonded to H; its sort is unchecked against measurements", "r²SCAN": -3.63, "HSE06": -3.65, "PBEsol": -3.6}], "agreement": {"margin": 0.1, "all methods": {"on_each_member's_sign": {"agree": 3, "disagree": 0}, "on_each_pair's_order": {"agree": 3, "disagree": 0}}, "HSE06 against r²SCAN": {"on_each_member's_sign": {"agree": 3, "disagree": 0}, "on_each_pair's_order": {"agree": 3, "disagree": 0}, "mean_difference": 0.0167, "mean_absolute_difference_as_percent_of_the_mean_size": 2.0, "mean_absolute_difference_in_changes_between_members_as_percent_of_their_mean_size": 3.4}, "PBEsol against r²SCAN": {"on_each_member's_sign": {"agree": 3, "disagree": 0}, "on_each_pair's_order": {"agree": 3, "disagree": 0}, "mean_difference": -0.0133, "mean_absolute_difference_as_percent_of_the_mean_size": 3.3, "mean_absolute_difference_in_changes_between_members_as_percent_of_their_mean_size": 5.9}}}, {"quantity": "shift from the substrate's own line, of a surface atom that the species has changed, in eV", "methods_and_checks": ["Plane-wave PAW DFT in VASP 6.6.1, as the difference of total energies with and without a core hole, corrected on a surface for the hole's periodic images. Each functional takes the same structure, which r²SCAN+rVV10 in our DFT code relaxed, mostly from a learned potential's proposal. Each element's binding energies are tied to one measured line, so the functionals' agreement on their size shows little, and it's their changes between members that test them. The runs have a frozen core, and on our test molecules r²SCAN's 2p shifts of Al, Si, P and S were on average 6 to 7% larger than all-electron PySCF's, by up to 0.6 eV, and some metals' were off by as large a share or more. A small shift whose initial- and final-state parts nearly cancel can be off by a larger one. A member with unlike atoms of an element gives the sort that its note names. Unless the quantity names an element, that atom can be of another element from one member to the next, as the one that binds comes first. Outside metals each face has its own zero, its vacuum level, so a change of binding energy between faces includes that of their potentials, and spectra wouldn't show it as it stands. Members can differ in their site and coverage, and their own records have the known errors."], "members": [{"member": "SiH4", "note": "1s of surface O bonded to 2 Zn, and to Si of the species; its sort is unchecked against measurements", "r²SCAN": 1.17, "HSE06": 1.2, "PBEsol": 1.08}, {"member": "H2S", "note": "2p3/2 of surface Zn bonded to 3 O, and to S of the species; the mean of 1 at 0.20 and 1 at 0.81 in r²SCAN; its sort is unchecked against measurements", "r²SCAN": 0.51, "HSE06": 0.5, "PBEsol": 0.51}, {"member": "HCl", "note": "2p3/2 of surface Zn bonded to 3 O, and to Cl of the species; the mean of 1 at 0.35 and 1 at 0.89 in r²SCAN; its sort is unchecked against measurements", "r²SCAN": 0.62, "HSE06": 0.64, "PBEsol": 0.59}], "agreement": {"margin": 0.1, "all methods": {"on_each_member's_sign": {"agree": 3, "disagree": 0}, "on_each_pair's_order": {"agree": 2, "disagree": 0, "too_close_to_tell": 1}}, "HSE06 against r²SCAN": {"on_each_member's_sign": {"agree": 3, "disagree": 0}, "on_each_pair's_order": {"agree": 3, "disagree": 0}, "mean_difference": 0.0133, "mean_absolute_difference_as_percent_of_the_mean_size": 2.6, "mean_absolute_difference_in_changes_between_members_as_percent_of_their_mean_size": 6.1}, "PBEsol against r²SCAN": {"on_each_member's_sign": {"agree": 3, "disagree": 0}, "on_each_pair's_order": {"agree": 2, "disagree": 0, "too_close_to_tell": 1}, "mean_difference": -0.04, "mean_absolute_difference_as_percent_of_the_mean_size": 5.2, "mean_absolute_difference_in_changes_between_members_as_percent_of_their_mean_size": 13.6}}}]}